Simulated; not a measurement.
{"formula": "La2AuInSe5", "space_group": "Cmc2_1", "property": "relaxed structure and formation energy", "method": {"name": "r²SCAN+rVV10", "program": "dft"}, "notes": ["A learned potential took the relaxation's first steps, and DFT finished it. No distortion of lower symmetry was looked for, except any that an order of spins or orbitals brings, so the crystal may be unstable against one.", "The values with spin–orbit coupling rest on a further run, with no atom moved. All the others leave it out.", "The hull is built from a list of measured and predicted phases of these elements, in the same method. Most of those were relaxed by a learned potential and then loosely by DFT, which in a few left the potential's cell as it was.", "In our tests the cohesive energies of 22 transition metals missed by 0.4 eV per atom on average, and a compound carries its elements' errors in proportion.", "A label such as La1 counts that element's sites, in the structure's order.", "Our list of phases has no other structure of this formula, so none was compared.", "The gap in r²SCAN+rVV10 is typically 20 to 30% too narrow, by our tests."], "structure": {"cell": {"a": 4.25, "b": 18.264, "c": 12.067}, "sites": [["La", "4a", 0, 0.1193, 0], ["La", "4a", 0, 0.1191, 0.3812], ["Au", "4a", 0, 0.2515, 0.5942], ["In", "4a", 0, 0.4105, 0.2094], ["Se", "4a", 0, 0.035, 0.614], ["Se", "4a", 0, 0.3034, 0.3505], ["Se", "4a", 0, 0.3116, 0.0287], ["Se", "4a", 0, 0.3705, 0.692], ["Se", "4a", 0, 0.4926, 0.3982]], "relaxed_in": "r²SCAN+rVV10", "before_relaxation": {"source": "a calculated one from the Alexandria database", "space_group": "Cmc2_1", "cell": {"a": 4.267, "b": 18.652, "c": 12.212}, "sites": [["La", "4a", 0, 0.1145, 0], ["La", "4a", 0, 0.1216, 0.3811], ["Au", "4a", 0, 0.2557, 0.5859], ["In", "4a", 0, 0.4126, 0.2098], ["Se", "4a", 0, 0.0368, 0.6075], ["Se", "4a", 0, 0.3084, 0.3543], ["Se", "4a", 0, 0.3129, 0.0299], ["Se", "4a", 0, 0.3715, 0.6908], ["Se", "4a", 0, 0.4962, 0.3963]]}}, "values": {"formation_energy_eV_per_atom": -1.457, "energy_above_hull_meV_per_atom": 73, "cohesive_energy_eV_per_atom": 4.62, "band_gap_eV": 1.14, "gap_is_direct": true, "least_direct_gap_eV": 1.14, "density_g_per_cm3": 6.98, "volume_Å3_per_atom": 26.02, "magnetic_order": "none", "formation_energy_with_spin_orbit_eV_per_atom": -1.454, "band_gap_with_spin_orbit_eV": 1.09, "least_direct_gap_with_spin_orbit_eV": 1.09, "dimensions_of_bonding": 3, "is_polar": true, "nearest_neighbours_Å": {"Au–Se": 2.47, "In–Se": 2.59, "La–Se": 3.05}, "neighbours": {"La1": "8 Se at 3.12 to 3.53 Å and 2 Au at 3.37 Å", "La2": "8 Se at 3.05 to 3.39 Å and 1 Au at 3.53 Å", "Au": "4 Se (1 at 2.47, 2 at 2.54 and 1 at 3.09 Å) and 3 La (2 at 3.37 and 1 at 3.53 Å) [AuSe₃ trigonal plane]", "In": "5 Se at 2.59 to 2.83 Å [InSe₅ trigonal bipyramid]", "Se1": "2 In at 2.61 Å (109° apart) and 2 La at 3.14 and 3.20 Å", "Se2": "1 In at 2.59 Å, 1 Au at 3.09 Å and 3 La (2 at 3.12 and 1 at 3.39 Å)", "Se3": "2 Au at 2.54 Å (113° apart), 1 In at 2.83 Å and 3 La (2 at 3.05 and 1 at 3.53 Å)", "Se4": "1 Au at 2.47 Å and 4 La (2 at 3.12 and 2 at 3.15 Å)", "Se5": "1 In at 2.73 Å and 4 La (2 at 3.15 and 2 at 3.19 Å)"}, "shortest_distances_of_other_pairs_Å": {"Au–In": 3.9}, "lowest_mixture_of_other_formulas": [{"formula": "La10Se19", "space_group": "P4_2/n", "share_of_atoms": 0.403, "formation_energy_eV_per_atom": -2.102, "structure_is_from": "the Materials Project"}, {"formula": "La3InSe6", "space_group": "Pnnm", "share_of_atoms": 0.278, "formation_energy_eV_per_atom": -1.953, "structure_is_by_analogy": true}, {"formula": "In2Se3", "space_group": "I4_1/amd", "share_of_atoms": 0.208, "formation_energy_eV_per_atom": -0.674, "structure_is_by_analogy": true}, {"formula": "Au", "share_of_atoms": 0.111}], "energy_above_that_mixture_meV_per_atom": 73}, "notes_on_the_results": {"notes": ["Through its 8 Se, La1 shares faces with 3 La and 2 Au, edges with 3 La and 2 In, and corners with 4 La and 3 In. Through its 8 Se, La2 shares faces with 3 La and 1 Au, edges with 3 La and 2 In, and corners with 4 La, 4 Au and 3 In. Through its 4 Se, Au shares faces with 3 La, and corners with 4 La, 2 Au (Au–Se–Au 113°) and 3 In. Through its 5 Se, In shares edges with 4 La, and corners with 6 La, 3 Au and 2 In (In–Se–In 109°).", "The formation energy is relative to double hcp La, fcc Au, fcc In and trigonal Se.", "No moments survive from a start with parallel spins.", "The band gap is direct, at Γ."], "on_the_method": {"known_error": "On compounds with a large volume per atom in our tests, it missed measured formation enthalpies by 0.06 eV per atom and volumes by 1.7% on average. Its competing phases and elements may have used any of our builds. Put on one zero, their energies agreed within 0.13 meV per atom in nine of ten, but about one magnetic run in fifty ended in another state."}}, "run_times": {"relaxation_and_ground_state": ["The learned potential PET-MAD, first guess at the structure, which DFT may not use (18 atoms): 12 s on 4 vCPUs (Intel Xeon).", "r²SCAN+rVV10 single point, 2 runs (18 atoms, 20 k-points): 25 s and 43 s (spin-polarised) on 4 vCPUs (AMD EPYC).", "r²SCAN+rVV10 single point (18 atoms, 80 k-points): 12 s on 16 vCPUs (AMD EPYC).", "r²SCAN+rVV10 relaxation (18 atoms, 20 k-points, 8 steps): 19 s on 16 vCPUs (AMD EPYC).", "r²SCAN+rVV10 single point with band energies (18 atoms, 24 k-points, bands at 48 k-points): 21 s on 16 vCPUs (AMD EPYC).", "r²SCAN+rVV10 single point with band energies (18 atoms, 24 k-points, bands at 4 k-points): 22 s on 4 vCPUs (AMD EPYC).", "r²SCAN+rVV10+SOC single point with band energies (18 atoms, 20 k-points, bands at 10 k-points): 40 s on 16 vCPUs (AMD EPYC).", "Together these used 31 vCPU-minutes."]}}